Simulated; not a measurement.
{"fragment": "N(CH3)2", "formula": "C2H6N", "face": "ZrSi₂(021)", "about": "Part of a network of reactions for the thermal atomic layer deposition of ZrSi2 on itself. The slab was cut from the crystal at rev-vdW-DF2's lattice (a = 3.698, b = 14.789, c = 3.674 Å), and is 8.9 Å thick, with its lowest 56% of atoms held and Si outermost. In rev-vdW-DF2 it had the lowest surface energy, by only 2.8%, of 36 endings of 9 low-index faces that aren't polar, each in its smallest cell, at chemical potentials midway between those of the film's equilibria with its two neighbouring solids. In rev-vdW-DF2's tests of this slab with Cl, CO and an adatom, a finer k-mesh than the energies' moved an energy of adsorption by up to 0.02 eV (1.3%), a wider cell (where the site was the same) by 0.03 eV (2.3%), and more held layers by 0.10 eV (7.1%), where the percentages are of those energies' mean size. By rev-vdW-DF2's static energies this ending would take up more Si even at the film's Si-poor limit, so a lone fragment here binds to a face that would probably be partly covered.", "method": "Plane-wave PAW DFT. rev-vdW-DF2 made the structures and vibrations, from starts that learned potentials proposed, and r²SCAN+rVV10, optB88-vdW and RPBE are single points on those structures. optB88-vdW is close kin to rev-vdW-DF2, so their agreement shows little, and RPBE has no dispersion, so it binds large fragments too weakly. A star marks what is adsorbed. Each fragment is alone in its cell on a clean face, where a film that grows is crowded and rough. Energies are electronic, with no zero-point energy unless they say so. The slab is Zr18Si36, with its lowest 30 atoms held, in a cell of 0.92 nm² by 25 Å, with a dipole correction. Its k-mesh is 2×2 shifted for structures and 3×3 for energies, which are extrapolated from a Gaussian smearing of 0.2 eV. Each energy had a search for lower electronic states. rev-vdW-DF2's also tested for a magnet, and the other methods have spin only where it found one. Free molecules and solids were relaxed in rev-vdW-DF2 too, in cells and meshes of their own, and each method has one cutoff for them and the slab. Atoms count as bonded within 1.22 times the sum of their covalent radii plus 0.1 Å, and hollows of different stacking aren't told apart. Wavenumbers are with the slab held still, so by the reduced mass the stretch of a bond to one of its atoms is too low, by up to about half where that atom is much the lighter.", "search": "The learned potential PET-MAD relaxed 112 starts, which were made by docking it at random sites. It then tried 64 changes to the lowest. Another learned potential relaxed 144 more starts. DFT relaxed 2 of the proposed structures.", "known_errors": ["Against 9 binding energies of H, O and small molecules on Ru, Rh and Ir, derived from measurements, the mean absolute error was 0.33 eV (29% of the mean size) in rev-vdW-DF2, 0.49 (43%) in r²SCAN+rVV10, 0.33 (29%) in optB88-vdW and 0.29 (25%) in RPBE. In rev-vdW-DF2, all of them were too strong. RPBE's error is mostly that of NH₃ and two alkanes, which it binds too weakly or not at all. In rev-vdW-DF2, 7 differences between them of over 0.2 eV (0.61 on average) were 25% off, and 100% had the right sign. So rev-vdW-DF2 missed our pass mark (0.2 eV and 25%, with differences under 50% off and 85% right in sign). Trends between faces are barely tested. No measured case had a halogen, a precursor or a large ligand, or was on Mo or a compound.", "A random 75 early fragments were searched again, about three times as hard and from another seed. In rev-vdW-DF2 that found a state over 0.1 eV lower (3% of a mean formation energy) in 6 of them, by at most 0.8 eV. The larger ones among them had had about 50 to 65 starts on PET-MAD, where later ones have 112."], "first_starts_that_became_something_else_on_PET-MAD": {"CH3NCH2* + H*": 9}, "formation_energy_eV": {"reaction": "2 CH4(g) + NH3(g) → N(CH3)2* + 2.5 H2(g)", "rev-vdW-DF2": 0.46, "r²SCAN+rVV10": 0.63, "optB88-vdW": 0.42, "RPBE": 1.7, "range": "1.28 eV, 160% of their mean size (0.21 eV without RPBE)", "signs": "agree"}, "in_rev-vdW-DF2": {"bonded": "N to 1 Si and 1 Zr", "bonds_to_the_slab_Å": {"N5–Si(s)": [1.85], "N5–Zr(s)": [2.42]}, "own_bonds_Å": {"C1–H2": 1.1, "C1–H3": 1.11, "C1–H4": 1.1, "C1–N5": 1.48, "N5–C6": 1.48, "C6–H7": 1.1, "C6–H8": 1.11, "C6–H9": 1.1}, "bader_charge_e": -0.77, "bader_charges_e": {"C1": 0.29, "H2": 0.01, "H3": 0.0, "H4": 0.02, "N5": -1.4, "C6": 0.29, "H7": 0.02, "H8": 0.0, "H9": 0.01}, "work_function_eV": {"clean": 4.95, "with_it": 4.26}, "d_band_centre_of_the_bonded_atoms_when_clean_eV": 1.3, "largest_move_of_a_slab_atom_Å": 0.16, "wavenumbers_cm-1": "133 136 148 241 252 260 295 403 511 900 1010 1075 1095 1128 1198 1384 1411 1415 1421 1434 1439 2889 2890 2962 2965 2993 2999", "poses_and_their_eV_above_it_on_the_structures_mesh": [["N to 1 Si and 1 Zr", 0.0], ["N to 1 Si", 0.55]], "structure_Å": "C1 0.00 0.00 1.75; H2 -0.75 0.52 2.38; H3 0.74 -0.49 2.41; H4 -0.52 -0.77 1.17; N5 0.67 0.98 0.87; C6 1.32 1.97 1.75; H7 1.84 2.74 1.17; H8 2.06 1.48 2.41; H9 0.56 2.46 2.38; Zr(s) -0.60 1.83 -1.01; Si(s) 1.69 0.29 -0.51"}, "run_times": ["a search for a fragment's poses with the learned potential PET-MAD (63 atoms): 356 s on 16 vCPUs (AMD EPYC).", "relaxations with a learned potential, and not DFT (63 atoms): 12 s on one shared H100.", "rev-vdW-DF2 relaxation of a slab, 3 runs (54 to 63 atoms): 18 to 148 s each on 16 vCPUs (AMD EPYC, Intel Xeon).", "rev-vdW-DF2 single point on a slab, with a search for lower electronic states, 3 runs (54 to 63 atoms): 11 to 124 s each on 16 vCPUs (AMD EPYC).", "r²SCAN+rVV10 single point on a slab, with a search for lower electronic states, 2 runs (54 to 63 atoms): 105 to 144 s each on 16 vCPUs (Intel Xeon).", "optB88-vdW single point on a slab, with a search for lower electronic states, 2 runs (54 to 63 atoms): 26 to 50 s each on 16 vCPUs (AMD EPYC, Intel Xeon).", "RPBE single point on a slab, with a search for lower electronic states, 2 runs (54 to 63 atoms): 16 to 24 s each on 16 vCPUs (AMD EPYC).", "rev-vdW-DF2 force constants of an adsorbate by finite differences in the DFT code, 2 runs (63 atoms): 194 to 804 s each on 16 vCPUs (AMD EPYC, Intel Xeon)."]}